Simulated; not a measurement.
{"step": "ScCp2* → Sc(cyclo[CCHCHCHCH])(Cp)* + H*", "abbreviations": {"Cp": "cyclopentadienyl, C5H5"}, "face": "Al₃Sc(111)", "about": "Part of a network of reactions for the thermal atomic layer deposition of Al3Sc on itself. The slab was cut from the crystal at rev-vdW-DF2's lattice (a = 4.094 Å), and is 7.3 Å thick, with its lowest 50% of atoms held and Al and Sc outermost. In rev-vdW-DF2 it had the lowest surface energy of 9 endings of 5 low-index faces that aren't polar, each in its smallest cell, at chemical potentials midway between those of the film's equilibria with its two neighbouring solids. In rev-vdW-DF2's tests of this slab with Cl, CO and an adatom, a finer k-mesh than the energies' moved an energy of adsorption by up to 0.03 eV (2.3%), a wider cell (where the site was the same) by 0.04 eV (2.8%), and more held layers by 0.11 eV (7.6%), where the percentages are of those energies' mean size.", "method": "Plane-wave PAW DFT in our DFT code. rev-vdW-DF2 made the structures and vibrations, from starts that learned potentials proposed, and r²SCAN+rVV10, optB88-vdW and RPBE are single points on those structures. optB88-vdW is close kin to rev-vdW-DF2, so their agreement shows little, and RPBE has no dispersion, so it binds large fragments too weakly. A star marks what is adsorbed. Each fragment is alone in its cell on a clean face, where a film that grows is crowded and rough. Energies are electronic, with no zero-point energy unless they say so. The slab is Al84Sc28, with its lowest 56 atoms held, in a cell of 2.03 nm² by 25 Å, with a dipole correction. Its k-mesh is 2×2 shifted for structures and 2×2 shifted for energies, which are extrapolated from a Gaussian smearing of 0.2 eV. Each energy had a search for lower electronic states. rev-vdW-DF2's also tested for a magnet, and the other methods have spin only where it found one. Wavenumbers are with the slab held still, so by the reduced mass the stretch of a bond to one of its atoms is too low, by up to about half where that atom is much the lighter. Reactants and products are each at their lowest found, and apart, from runs that aren't among those timed here. Atoms count as bonded within 1.22 times the sum of their covalent radii plus 0.1 Å, and hollows of different stacking aren't told apart.", "search": "The learned potential PET-MAD began 18 scans and 40 guesses with the bonds half made, and refined the lowest, which it also tried at 24 other places. Another learned potential climbed from 32 copies of the lowest tops. DFT tried 4 of the lowest paths, and a lower one may exist. Moves between sites and conformers are taken to be faster than the step. One calculator jumped between all these structures, which is the likely cause of any warning on its trajectory's energy.", "known_errors": ["Against 15 barriers of small molecules on Ru, Rh, Ir and NiAl, derived from measurements (three are those of functionals that match molecular beams, one of them RPBE), the mean absolute error was 0.41 eV (46% of the mean size) in rev-vdW-DF2, 0.50 (55%) in r²SCAN+rVV10, 0.35 (39%) in optB88-vdW and 0.16 (18%) in RPBE. On average rev-vdW-DF2 put the 7 from the gas 0.56 eV (77%) too low, the 5 splittings on the surface 0.29 eV (31%) too low and the 3 recombinations 0.28 eV (22%) too high. In rev-vdW-DF2, 29 differences between them of over 0.2 eV (0.87 on average) were 58% off, and 86% had the right sign. So rev-vdW-DF2 missed our pass mark (0.2 eV and 25%, with differences under 50% off and 85% right in sign). RPBE met it. Trends between faces are barely tested. No measured case had a halogen, a precursor or a large ligand, or was on Mo or a silicide.", "In all 26 whole reactions that were checked against tabulated enthalpies (of metal halides, carbonyls and RuO₄), all four methods put the way from the gaseous precursor to the film too far uphill, by a mean 1.6 to 1.9 eV a molecule (47% to 57% of the mean size). Their spread doesn't show this error, and how it's shared among the steps is unknown.", "A random 162 steps were searched again on PET-MAD alone, about three times as hard and from another seed. In rev-vdW-DF2 its top was over 0.1 eV lower (about 14% of a typical barrier) in 24, and that much higher in 11. Only 10 of the lower ones were converged saddles that lead to the products, and those were at most 0.5 eV lower.", "As a test of the program alone, VASP made r²SCAN+rVV10 single points on the same structures for 1099 steps of smaller fragments without spin. Its barriers differed from our DFT code's by a mean 0.004 eV (0.6% of their mean size), and by at most 0.03."], "outcome": "The top is a saddle that was converged on DFT's forces, with a negative curvature along its mode. DFT relaxations from its two sides gave the structures before and after it. Those could stop at 0.05 eV/Å, so either may be a shelf and no true minimum.", "top_above_the_reactants_eV": {"rev-vdW-DF2": 0.83, "r²SCAN+rVV10": 0.81, "optB88-vdW": 0.87, "RPBE": 0.93, "range": "0.12 eV, 14% of their mean size (0.06 eV without RPBE)"}, "reaction_energy_eV": {"rev-vdW-DF2": -0.42, "r²SCAN+rVV10": -0.52, "optB88-vdW": -0.43, "RPBE": -0.29, "range": "0.23 eV, 55% of their mean size (0.10 eV without RPBE)", "signs": "agree"}, "rates": {"about": "By transition-state theory, at kT/h over the highest in free energy of the top and the two sides, with no tunnelling, diffusion or count of equivalent paths. Where two fragments meet, a constant is per site, and is to be multiplied by both coverages. The adsorbate's atoms vibrate harmonically on a rigid slab, with imaginary modes and those under 50 cm⁻¹ raised to that, which understates the entropy of what is loosely bound.", "°C": [200, 300, 400], "forward": {"rev-vdW-DF2_zero_point_change_to_the_top_eV": -0.19, "rev-vdW-DF2_prefactor_over_the_top_at_300_°C_per_s": "4.1e+12", "log10_rate_constant_per_s": {"rev-vdW-DF2": [5.8, 7.0, 7.9], "r²SCAN+rVV10": [5.9, 7.2, 8.0], "optB88-vdW": [5.3, 6.6, 7.6], "RPBE": [4.6, 6.1, 7.1], "range": [1.3, 1.1, 0.9], "range_without_RPBE": [0.6, 0.6, 0.4]}}, "backward": {"rev-vdW-DF2_zero_point_change_to_the_top_eV": -0.05, "rev-vdW-DF2_prefactor_over_the_top_at_300_°C_per_s": "9.9e+12", "log10_rate_constant_per_s": {"rev-vdW-DF2": [0.2, 2.5, 4.1], "r²SCAN+rVV10": [-0.6, 1.8, 3.5], "optB88-vdW": [-0.3, 2.1, 3.7], "RPBE": [0.5, 2.7, 4.3], "range": [1.1, 0.9, 0.8], "range_without_RPBE": [0.8, 0.7, 0.6]}}}, "in_rev-vdW-DF2": {"apart": {"ScCp2*": "Sc to 3 Al and 1 Sc; C to 1 Sc (×5)", "Sc(cyclo[CCHCHCHCH])(Cp)*": "Sc to 3 Al; C to 1 Al and 1 Sc; C to 1 Sc; H to 1 Sc", "H*": "H to 2 Al and 1 Sc"}, "along_the_path": {"before": {"eV_against_the_top_on_the_structures_mesh": -0.58, "parting_C4–H5_Å": 1.1, "bonded": "Sc to 2 Al; C to 1 Sc; H to 1 Sc"}, "top": {"eV_against_the_top_on_the_structures_mesh": 0.0, "parting_C4–H5_Å": 1.35, "bonded": "Sc to 3 Al; C to 1 Sc; H to 1 Sc (×2); C to 1 Al and 1 Sc; H to 1 Al and 1 Sc"}, "after": {"eV_against_the_top_on_the_structures_mesh": -0.97, "parting_C4–H5_Å": 2.86, "bonded": "Sc to 3 Al; C to 1 Sc; H to 1 Sc (×2); C to 1 Al and 1 Sc; H to 2 Al and 1 Sc"}}, "at_the_top": {"bonds_to_the_slab_Å": {"Sc1–Al(s)": [2.93, 3.08, 3.29], "C2–Sc(s)": [2.58], "H3–Sc(s)": [2.29], "C4–Al(s)": [2.29], "C4–Sc(s)": [2.38], "H5–Al(s)": [1.95], "H5–Sc(s)": [2.09], "H13–Sc(s)": [2.26]}, "own_bonds_Å": {"Sc1–C2": 2.48, "Sc1–C4": 2.53, "C2–C4": 1.46, "C4–H5": 1.35, "Sc1–C6": 2.51, "C4–C6": 1.45, "Sc1–C8": 2.51, "C6–C8": 1.41, "Sc1–C10": 2.51, "C2–C10": 1.41, "C8–C10": 1.42, "Sc1–C12": 2.54, "Sc1–C14": 2.51, "C12–C14": 1.42, "Sc1–C16": 2.47, "C14–C16": 1.41, "Sc1–C18": 2.45, "C16–C18": 1.43, "Sc1–C20": 2.52, "C12–C20": 1.42, "C18–C20": 1.41}, "bader_charge_e": -0.56, "bader_charges_e": {"Sc1": 1.52, "C2": -0.26, "C4": -0.67, "C6": -0.15, "C8": -0.12, "C10": -0.11, "C12": -0.22, "C14": -0.14, "C16": -0.13, "C18": -0.16, "C20": -0.15}, "work_function_eV": {"clean": 4.43, "with_it": 3.84}, "d_band_centre_of_the_bonded_atoms_when_clean_eV": 1.96, "largest_move_of_a_slab_atom_Å": 0.26, "wavenumbers_cm-1": "809i 39 58 72 79 99 113 147 183 197 232 248 279 294 315 350 544 561 595 599 635 753 762 780 797 809 814 824 830 833 837 857 877 938 964 970 1010 1036 1036 1053 1064 1079 1119 1125 1183 1226 1287 1341 1354 1359 1397 1414 1419 1425 2908 2910 3108 3113 3127 3130 3132 3144 3151", "structure_Å": "Sc1 0.00 0.00 2.43; C2 0.47 -2.44 2.45; H3 1.41 -2.84 2.03; C4 -0.83 -2.31 1.78; H5 -1.28 -3.45 1.22; C6 -1.70 -1.80 2.82; H7 -2.76 -1.59 2.68; C8 -0.99 -1.66 4.03; H9 -1.40 -1.31 4.97; C10 0.35 -2.07 3.80; H11 1.15 -2.11 4.54; C12 1.15 2.24 2.72; H13 1.68 2.95 2.07; C14 1.79 1.32 3.59; H15 2.84 1.01 3.52; C16 0.86 0.90 4.56; H17 1.05 0.21 5.38; C18 -0.38 1.55 4.29; H19 -1.30 1.45 4.86; C20 -0.20 2.40 3.17; H21 -0.94 3.07 2.74; Al(s) 1.22 -0.44 -0.20; Al(s) -1.63 -1.30 -0.11; Al(s) -1.14 1.41 -0.07; Sc(s) 0.42 -3.29 0.01; Al(s) -2.25 -4.49 -0.12; Sc(s) 1.62 2.33 -0.11"}}, "notes": ["Whatever has over nine atoms other than H is in a wider cell than the rest. Each energy is taken against its own cell's clean slab."], "run_times": ["a search for a fragment's poses with the learned potential PET-MAD (133 atoms): 1,210 s on 16 vCPUs (AMD EPYC).", "a search for a step's saddles with the learned potential PET-MAD (133 atoms): 1,499 s on 16 vCPUs (AMD EPYC).", "rev-vdW-DF2 search for a saddle and its ends in our DFT code, with the learned potential PET-MAD choosing the steps, 2 runs (133 atoms): 1,161 to 2,494 s each on 16 vCPUs (AMD EPYC).", "rev-vdW-DF2 relaxation of a slab in our DFT code (112 atoms): 53 s on 16 vCPUs (AMD EPYC).", "rev-vdW-DF2 single point on a slab in our DFT code, with a search for lower electronic states, 3 runs (112 to 133 atoms): 30 to 324 s each on 16 vCPUs (AMD EPYC).", "r²SCAN+rVV10 single point on a slab in our DFT code, with a search for lower electronic states, 2 runs (112 to 133 atoms): 126 to 205 s each on 16 vCPUs (AMD EPYC).", "optB88-vdW single point on a slab in our DFT code, with a search for lower electronic states, 2 runs (112 to 133 atoms): 43 to 72 s each on 16 vCPUs (AMD EPYC, Intel Xeon).", "RPBE single point on a slab in our DFT code, with a search for lower electronic states, 2 runs (112 to 133 atoms): 31 to 63 s each on 16 vCPUs (AMD EPYC, Intel Xeon).", "searches for saddles and their ends with a learned potential, and not DFT (133 atoms): 13 s on one shared H100.", "rev-vdW-DF2 force constants of an adsorbate by finite differences in our DFT code, 4 runs (133 atoms): 706 to 1,211 s each on 16 vCPUs (AMD EPYC)."]}